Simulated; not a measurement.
{"formula": "Cs4Y2O4(O2)", "space_group": "C2/m", "property": "orbital make-up of the electronic states", "method": {"name": "r²SCAN, with Löwdin's projections of the states", "program": "our DFT code", "known_error": "In our tests on 61 crystals, our DFT code and VASP agreed within 0.05 eV on a centre and 1 point on a share nine times in ten, but another choice of orbitals often changes a share by 10 to 60% of itself, and typically moves a centre by 0.1 eV, or by 0.3 for an early metal's d and 0.7 for a metal's p."}, "notes": ["Our DFT code projects the states on free atoms' orbitals, made orthogonal by Löwdin's method, and our own script averages over energy, so counts and shares are approximate.", "A shell's centre is the mean energy of the middle 80% of its filled states, over all its element's atoms, and its marks are the means around their 10% and 90% points. Its count includes its share of the bonds, so a formally empty shell has one too.", "What a shell has below the lowest energy that is counted, as in the 2s bands of N, O and F, is left out, so its count can be short.", "Energies are from the valence-band top, and states are counted down to −12 eV, or −17 for Cs 5p. A shell may have gaps between its marks, so its centre is a mean and needn't be a level. Weight in a distant band can pull a mark far out, and the centre too.", "The shares of the highest filled and the lowest empty state are means over any states that are degenerate with them. Those within 0.3 eV can differ, since a flatter band nearby can outweigh that state.", "The empty d shell of Cs isn't projected on, so the other atoms' shares take in part of that weight.", "The d shell of Y is wide enough to take in part of the neighbours' states, so its weight in the filled states can be too high.", "These states are calculated without spin–orbit coupling, which would split Cs 5p.", "The remaining notes are on the crystal's structure and ground state.", "The gap in r²SCAN is typically 20 to 30% too narrow, by our tests."], "caution": "Some of these results are doubtful; see the notes after them.", "values": {"filled_shells": {"Cs 5p": {"electrons_per_atom": 5.9, "centre_eV": -8.1, "lower_mark_eV": -9.2, "upper_mark_eV": -7.3}, "Y 4d": {"electrons_per_atom": 1.3, "centre_eV": -1.59, "lower_mark_eV": -4.7, "upper_mark_eV": -0.8}, "O 2p": {"electrons_per_atom": 4.9, "centre_eV": -1.41, "lower_mark_eV": -4.7, "upper_mark_eV": -0.3}}, "shares_within_0.3_eV_of_the_valence_band_top_percent": {"O 2p": 94, "Y 4d": 1, "the rest": 5}, "shares_within_0.3_eV_of_the_conduction_band_bottom_percent": {"O 2p": 24, "Y 4d": 4, "the rest": 72}, "shares_of_the_highest_filled_state_percent": {"O 2p": 96, "the rest": 3}, "shares_of_the_lowest_empty_state_percent": {"Y 4d": 6, "O 2p": 3, "the rest": 91}}, "structure": {"cell": {"a": 6.345, "b": 12.085, "c": 6.978, "beta": 105.41}, "sites": [["Cs", "2a", 0, 0, 0], ["Cs", "2d", 0, 0.5, 0.5], ["Cs", "4g", 0, 0.3387, 0], ["Y", "4h", 0, 0.1923, 0.5], ["O", "4i", 0.0619, 0, 0.6079], ["O", "8j", 0.2429, 0.2061, 0.3072]], "relaxed_in": "r²SCAN", "starting_structure": "a calculated one from the Alexandria database"}, "ground_state": {"method": "r²SCAN", "program": "our DFT code", "energy_above_hull_meV_per_atom": 72, "magnetic_order": "none"}, "notes_on_the_results": {"notes": ["The highest energy at which Cs 5p holds most of the states is −7.29 eV, and the next band begins 1.75 eV above that.", "The rest of the states lies in shells that aren't named, such as most elements' outer s, or in no orbital, as between the atoms. At the conduction-band bottom it is so large that the named shells are a poor description. Most metals' empty p shells aren't projected on, so their neighbours' counts and shares take in part of that weight."]}, "run_times": {"this_property": ["Our DFT code, r²SCAN single point with density of states (12 atoms, 100 k-points, 900-point k-mesh for the density of states): 30 s on 16 vCPUs (Intel Xeon)."]}}